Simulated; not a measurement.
{"formula": "K4(H2P2O7)2·H2O", "space_group": "C2/c", "property": "point defect", "of": {"defect": "interstitial K"}, "method": {"name": "r²SCAN supercell at one k-point, searched from several starting structures in PBEsol, relaxed in VASP, given its energies by single points in our DFT code, corrected for its size, and set against HSE06's band edges", "program": "VASP 6.6.1 for the supercells' structures, with our DFT code for their energies, our DFT code for the band edges and the permittivity, and pydefect 0.10.1 for the correction", "known_error": "This sort of defect wasn't checked systematically, but donors' levels deeper than 0.1 eV were 0.4 eV from measured ones on average, and anion vacancies' 0.6 eV; formation energies were 0.5 eV off for Schottky and Frenkel pairs, nearly all in halides, and a like calculation of neutral oxygen vacancies was 0.8 eV off. All those tests but the oxygen vacancies' had VASP's energies for the supercells, and not our DFT code's. The cells weren't relaxed again in our DFT code, which would usually change the energies only slightly."}, "notes": ["Charges from +1 to −1 were calculated, in a supercell of 116 atoms whose images lie 9.7 Å apart. There, at one mean-value k-point, away from Γ, VASP relaxed seven defect structures with PBEsol, and then, with r²SCAN, the best at each charge that the defect held. A relaxation stops, often at its first step in the second functional, once it is predicted to gain under 4 meV more in the first or 8 meV in the second, and that gain is counted. One that runs out of steps may have up to 50 meV left. The size correction (after Kumagai and Oba) uses a static permittivity of 5.0 to 5.6 by axis.", "Only its likeliest places were calculated, so a lower one may have been missed. Only the nearest neighbours are listed, so longer bonds may be left out. HSE06 often makes so wide a gap too narrow, by a few tenths of an eV or, in the widest, by over 2 eV, so levels may lie further from one edge or both than is given, and one just inside the true gap may be missed. The edges' error also passes into the formation energies of charged states, and of those with a shallow or localised carrier.", "The remaining notes are on the crystal's structure and ground state.", "The gap in r²SCAN is typically 20 to 30% too narrow, by our tests."], "caution": "Some of these results are doubtful; see the notes after them.", "values": {"host_band_gap_eV": 7.12, "stable_charges": [1, 0], "further_charges_may_be_stable": true, "transition_levels": [{"charges": "+1/0", "above_valence_band_eV": null, "below_conduction_band_eV": null}], "formation_energy_with_fermi_level_at_valence_band_top_eV": {"+1": -2.06, "0": null}, "formation_energy_with_fermi_level_in_mid_gap_eV": 1.5, "growth_for_these_energies": {"favours_the_defect": "most", "chemical_potentials_from_elements_at_0_K_eV": {"K": -2.7}, "in_equilibrium_with": ["the phases into which the crystal would decompose, in its place", "H₂ gas at 1000 K and 1 bar", "solid KPO₃ from the Materials Project", "solid KH₂PO₄ from the Materials Project", "solid K₅P₃O₁₀ (structure by analogy)"]}, "opposite_growth": {"chemical_potentials_from_elements_at_0_K_eV": {"K": -3.77}, "in_equilibrium_with": ["the phases into which the crystal would decompose, in its place", "O₂ gas at 1000 K and 1 bar", "solid KPO₃ from the Materials Project", "solid KH₂PO₄ from the Materials Project", "solid K₃H₅P₄O₁₄ from the Materials Project"], "adds_to_formation_energy_eV": 1.07}, "unpaired_electrons": {"+1": 0, "0": 1}}, "structure": {"cell": {"a": 18.031, "b": 6.925, "c": 14.262, "beta": 121.07}, "sites": [["K", "8f", 0.0164, 0.2233, 0.3961], ["K", "8f", 0.2232, 0.4079, 0.3711], ["H", "8f", 0.0494, 0.4122, 0.7868], ["H", "8f", 0.0911, 0.2983, 0.65], ["H", "8f", 0.1461, 0.2398, 0.9665], ["P", "8f", 0.1409, 0.0937, 0.7846], ["P", "8f", 0.1697, 0.4456, 0.0939], ["O", "4e", 0, 0.5009, 0.25], ["O", "8f", 0.0828, 0.1565, 0.6608], ["O", "8f", 0.1112, 0.4856, 0.1377], ["O", "8f", 0.1142, 0.1009, 0.3003], ["O", "8f", 0.148, 0.2394, 0.0389], ["O", "8f", 0.1444, 0.2548, 0.8581], ["O", "8f", 0.1751, 0.4044, 0.5224], ["O", "8f", 0.2354, 0.0826, 0.7962]], "relaxed_in": "r²SCAN", "starting_structure": "a calculated one from the Materials Project"}, "ground_state": {"method": "r²SCAN", "program": "our DFT code", "energy_above_hull_meV_per_atom": 14, "magnetic_order": "none"}, "notes_on_the_results": {"notes": ["Aligned by the mean electrostatic potential, HSE06's valence-band top lies 0.83 eV below r²SCAN's, and its conduction-band bottom 0.28 eV above r²SCAN's, whose gap is 6.01 eV with the supercell's settings. Unless it is said below, a deep level stays put while those edges move, so its depth changes by that edge's shift.", "The formation energies and levels are from single points in our DFT code with r²SCAN, at the same k-point, on the structures that VASP relaxed: the perfect cell's and the defect's at charges of +1, 0 and −1, and also as the trapped electron distorts it. The elements' energies are our DFT code's too, as the chemical potentials are. The structures, the spins, the orbitals that decide which states count and the relaxation that follows a capture are VASP's. So are r²SCAN's own gap and band edges above.", "It isn't known whether the defect can turn negative.", "At a charge of +1, it has 6 O at 2.52 to 3.01 Å, 4 H at 2.75 to 2.94 Å and 1 K at 3.04 Å, and one H atom has moved 1.9 Å away from it. At a charge of 0 the defect has the localised electron. 29% of its orbital is on one P, with 59% in all on three O nearby. The P's 4 bonds to O, of 1.50 to 1.61 Å, lengthen by between 0.00 and 0.89 Å. The P moves 0.73 Å relative to those neighbours. A bond breaks between one O and one P, which part from 1.61 to 2.50 Å.", "These energies put the crystal 14 meV per atom above its competing phases of other formulas, which is within the functional's error, so it is taken as level with them, which narrows the chemical potentials' range or fixes them. From its element at 0 K, whatever else that would form, it costs 2.70 eV less.", "The following capture's numbers are only for information, and aren't settled, since the energy of one of its two charges isn't. At a charge of 0 the defect can capture a hole from the valence-band top, which frees 5.44 eV. The atoms then move, by 7.0 amu^½ Å in mass-weighted distance, and give 5.16 eV to phonons, so the emission peaks at 0.28 eV. Of that relaxation, 0.52 eV is the correction for the cell's size, mostly for the ions' polarisation beyond it. The motion and its forces are only those within the cell. By the forces that set off that motion, the phonons' mean energy is 72 meV, and so the Huang–Rhys factor is 71. That makes the band 1.44 eV wide at half its height in the cold, and 1.53 eV at 300 K. The two states' parabolas cross 0.00 eV up, which is the classical barrier to capture without light. Any error in HSE06's gap passes into these energies.", "At a charge of 0 the electron is loosely trapped. In our tests such ones came out up to 1.1 eV deeper than in HSE06, so that charge's energy and levels aren't settled.", "These numbers aren't settled, and are only for information. With the Fermi level at the valence-band top, the formation energy came out at 3.38 eV at a charge of 0. A localised carrier's energy is from an orbital of the distorted cell without it, and moves with its band edge from r²SCAN to HSE06. Counted from the valence-band top, the runs put the level (+1/0) at 5.43 eV.", "H₂ and O₂ are taken as no richer than at 1000 K and 1 bar, and all else is at 0 K. With the Fermi level less than 2.06 eV above the valence-band top its energy is below zero, so it would form until it had pushed the Fermi level back."]}, "run_times": {"this_property": ["Our DFT code, r²SCAN single point (58 atoms, 24 k-points): 20 s on 16 vCPUs (Intel Xeon).", "Our DFT code, HSE06 single point with band energies (58 atoms, 12 k-points, bands at 1 k-point): 8.8 min on 32 vCPUs (Intel Xeon).", "Our DFT code, r²SCAN single point with band energies (58 atoms, 30 k-points, bands at 4 k-points): 28 s on 16 vCPUs (Intel Xeon).", "Our DFT code, r²SCAN DFPT Γ-point phonons, permittivity and Born charges with their ground state (58 atoms, 24 k-points, further k-points of its own for the field's response): 7.4 min on 16 vCPUs (Intel Xeon).", "pydefect, finite-size charge corrections, 12 runs: 2 to 5 s each on 4 vCPUs, summing to 31 s.", "Our DFT code, r²SCAN single point, 5 runs (1 k-point): from 32 s (117 atoms, charged cell) to 3.0 min (117 atoms, spin-polarised) on 4 vCPUs (Intel Xeon), summing to 7.8 min.", "Our DFT code, r²SCAN single point with band energies (58 atoms, 30 k-points, bands at 12 k-points): 2.0 min on 4 vCPUs (Intel Xeon).", "Its runs, timed or not, include those on the perfect crystal, and any on an element, but not those behind its hull of competing phases."]}}